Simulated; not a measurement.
{"fragment": "SiN(C(CH3)(NCH3))(CH3)", "formula": "SiC4H9N2", "face": "ScSi(010)", "about": "Part of a network of reactions for the thermal atomic layer deposition of ScSi on itself. The slab was cut from the crystal at rev-vdW-DF2's lattice (a = 3.975, b = 9.870, c = 3.658 Å), and is 7.6 Å thick, with its lowest 50% of atoms held and Sc and Si outermost. In rev-vdW-DF2 it had the lowest surface energy of 26 endings of 9 low-index faces that aren't polar, each in its smallest cell, at chemical potentials midway between those of the film's equilibria with its two neighbouring solids. In rev-vdW-DF2's tests of this slab with Cl, CO and an adatom, a finer k-mesh than the energies' moved an energy of adsorption by up to 0.01 eV (0.6%), a wider cell (where the site was the same) by 0.007 eV (0.3%), and more held layers by 0.02 eV (1.1%), where the percentages are of those energies' mean size. Its low work function can bring the program's warning of density in the vacuum, but 7.5 Å more vacuum moved the energies of HN(CH₃)₂, CH₃ and Br by at most 0.001 eV (0.1% of their binding).", "method": "Plane-wave PAW DFT. rev-vdW-DF2 made the structures and vibrations, from starts that learned potentials proposed, and r²SCAN+rVV10, optB88-vdW and RPBE are single points on those structures. optB88-vdW is close kin to rev-vdW-DF2, so their agreement shows little, and RPBE has no dispersion, so it binds large fragments too weakly. A star marks what is adsorbed. Each fragment is alone in its cell on a clean face, where a film that grows is crowded and rough. Energies are electronic, with no zero-point energy unless they say so. The slab is Sc32Si32, with its lowest 32 atoms held, in a cell of 1.16 nm² by 25 Å, with a dipole correction. Its k-mesh is 2×2 shifted for structures and 3×3 for energies, which are extrapolated from a Gaussian smearing of 0.2 eV. Each energy had a search for lower electronic states. rev-vdW-DF2's also tested for a magnet, and the other methods have spin only where it found one. Free molecules and solids were relaxed in rev-vdW-DF2 too, in cells and meshes of their own, and each method has one cutoff for them and the slab. Atoms count as bonded within 1.22 times the sum of their covalent radii plus 0.1 Å, and hollows of different stacking aren't told apart. Wavenumbers are with the slab held still, so by the reduced mass the stretch of a bond to one of its atoms is too low, by up to about half where that atom is much the lighter.", "search": "The learned potential PET-MAD relaxed 112 starts, which were made by docking it at random sites. It then tried 96 changes to the lowest. Another learned potential relaxed 144 more starts. DFT relaxed 5 of the proposed structures.", "known_errors": ["Against 9 binding energies of H, O and small molecules on Ru, Rh and Ir, derived from measurements, the mean absolute error was 0.33 eV (29% of the mean size) in rev-vdW-DF2, 0.49 (43%) in r²SCAN+rVV10, 0.33 (29%) in optB88-vdW and 0.29 (25%) in RPBE. In rev-vdW-DF2, all of them were too strong. RPBE's error is mostly that of NH₃ and two alkanes, which it binds too weakly or not at all. In rev-vdW-DF2, 7 differences between them of over 0.2 eV (0.61 on average) were 25% off, and 100% had the right sign. So rev-vdW-DF2 missed our pass mark (0.2 eV and 25%, with differences under 50% off and 85% right in sign). Trends between faces are barely tested. No measured case had a halogen, a precursor or a large ligand, or was on Mo or a compound.", "A random 75 early fragments were searched again, about three times as hard and from another seed. In rev-vdW-DF2 that found a state over 0.1 eV lower (3% of a mean formation energy) in 6 of them, by at most 0.8 eV. The larger ones among them had had about 50 to 65 starts on PET-MAD, where later ones have 112."], "first_starts_that_became_something_else_on_PET-MAD": {"Me-amd* + Si*": 14, "cyclo[C(CH3)(NCH3)N(CH3)Si]*": 6, "[CH3][N]1[Si]2[N]([CH3])[C]12[CH3]*": 4, "CH3CNCH3* + SiNCH3*": 1}, "formation_energy_eV": {"reaction": "4 CH4(g) + 2 NH3(g) + SiH4(g) → SiN(C(CH3)(NCH3))(CH3)* + 8.5 H2(g)", "rev-vdW-DF2": 2.45, "r²SCAN+rVV10": 3.09, "optB88-vdW": 2.32, "RPBE": 4.6, "range": "2.28 eV, 73% of their mean size (0.77 eV without RPBE)", "signs": "agree"}, "in_rev-vdW-DF2": {"bonded": "N to 1 Sc (×2); Si to 4 Sc and 1 Si", "bonds_to_the_slab_Å": {"N5–Sc(s)": [2.26], "N11–Sc(s)": [2.42], "Si16–Si(s)": [2.31], "Si16–Sc(s)": [2.77, 2.9, 3.12, 3.29]}, "own_bonds_Å": {"C1–N5": 1.46, "N5–C6": 1.31, "C6–C7": 1.5, "C6–N11": 1.39, "N11–C12": 1.48, "N11–Si16": 1.98}, "bader_charge_e": -1.01, "bader_charges_e": {"C1": 0.32, "N5": -1.21, "C6": 0.98, "C7": 0.01, "N11": -1.34, "C12": 0.27, "Si16": -0.11}, "work_function_eV": {"clean": 2.93, "with_it": 2.58}, "d_band_centre_of_the_bonded_atoms_when_clean_eV": 1.38, "largest_move_of_a_slab_atom_Å": 0.29, "wavenumbers_cm-1": "46 70 77 98 102 141 161 186 210 220 253 263 321 343 358 420 509 545 588 788 937 994 1007 1064 1087 1102 1112 1135 1285 1349 1378 1399 1408 1418 1432 1435 1450 1459 1544 2876 2900 2933 2945 2959 2991 2997 3010 3065", "poses_and_their_eV_above_it_on_the_structures_mesh": [["N to 1 Sc (×2); Si to 4 Sc and 1 Si", 0.0], ["N to 1 Sc (×2); Si to 4 Sc and 1 Si", 0.05], ["N to 1 Sc (×2); C to 2 Sc; Si to 4 Sc and 1 Si", 0.34]], "structure_Å": "C1 0.00 0.00 3.02; H2 0.66 -0.89 3.01; H3 0.55 0.80 2.50; H4 -0.16 0.32 4.06; N5 -1.26 -0.24 2.32; C6 -2.15 -1.03 2.87; C7 -1.87 -1.80 4.13; H8 -0.80 -1.84 4.36; H9 -2.23 -2.84 4.04; H10 -2.39 -1.35 4.99; N11 -3.41 -1.12 2.30; C12 -4.41 -1.90 3.06; H13 -4.58 -1.50 4.07; H14 -4.13 -2.97 3.13; H15 -5.37 -1.85 2.51; Si16 -4.21 0.54 1.57; Sc(s) -1.24 0.45 0.17; Sc(s) -3.66 -2.17 0.13; Si(s) -3.85 0.40 -0.71; Sc(s) -4.05 3.05 0.10; Sc(s) -6.52 0.40 0.05"}, "run_times": ["a search for a fragment's poses with the learned potential PET-MAD (80 atoms): 1,063 s on 16 vCPUs (Intel Xeon).", "relaxations with a learned potential, and not DFT (80 atoms): 41 s on one shared H100.", "rev-vdW-DF2 relaxation of a slab, 6 runs (64 to 80 atoms): 66 to 440 s each on 16 vCPUs (AMD EPYC, Intel Xeon).", "rev-vdW-DF2 single point on a slab, with a search for lower electronic states, 3 runs (64 to 80 atoms): 26 to 478 s each on 16 vCPUs (AMD EPYC, Intel Xeon).", "r²SCAN+rVV10 single point on a slab, with a search for lower electronic states, 2 runs (64 to 80 atoms): 99 to 233 s each on 16 vCPUs (AMD EPYC, Intel Xeon).", "optB88-vdW single point on a slab, with a search for lower electronic states, 2 runs (64 to 80 atoms): 34 to 166 s each on 16 vCPUs (AMD EPYC, Intel Xeon).", "RPBE single point on a slab, with a search for lower electronic states, 2 runs (64 to 80 atoms): 48 to 94 s each on 16 vCPUs (Intel Xeon).", "rev-vdW-DF2 force constants of an adsorbate by finite differences in the DFT code, 3 runs (80 atoms): 391 to 606 s each on 16 vCPUs (AMD EPYC, Intel Xeon)."]}